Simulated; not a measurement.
{"formula": "TiCrB3", "space_group": "Cmcm", "property": "orbital make-up of the electronic states", "method": {"name": "r²SCAN, with Löwdin's projections of the states", "program": "our DFT code", "known_error": "In our tests on 61 crystals, our DFT code and VASP agreed within 0.05 eV on a centre and 1 point on a share nine times in ten, but another choice of orbitals often changes a share by 10 to 60% of itself, and typically moves a centre by 0.1 eV, or by 0.3 for an early metal's d and 0.7 for a metal's p."}, "notes": ["Our DFT code projects the states on free atoms' orbitals, made orthogonal by Löwdin's method, and our own script averages over energy, so counts and shares are approximate.", "A shell's centre is the mean energy of the middle 80% of its filled states, over all its element's atoms, and its marks are the means around their 10% and 90% points. Its count includes its share of the bonds, so a formally empty shell has one too.", "Energies are from the Fermi level, and states are counted down to −17 eV. A shell may have gaps between its marks, so its centre is a mean and needn't be a level. Weight in a distant band can pull a mark far out, and the centre too.", "Densities of states are of both spins, and are converged to about 5%, except beside narrow peaks and in dips. Those at the Fermi level are averaged over about 0.1 eV, so beside a steep edge they take in its tail.", "The rest of the states lies in shells that aren't named, such as most elements' outer s, or in no orbital, as between the atoms. Most metals' empty p shells aren't projected on, so their neighbours' counts and shares take in part of that weight.", "The remaining notes are on the crystal's structure and ground state.", "r²SCAN puts the magnetic metals Cr, Fe and Co too low in energy beside many of their compounds, so one that has been made can seem unstable, most of all where that element is among its competing phases.", "r²SCAN can give a metal moments that are too large, or that the real one lacks, and can choose the wrong order."], "caution": "The crystal's structure or ground state is in some doubt; see the notes after the results.", "values": {"filled_shells": {"Ti 3d": {"electrons_per_atom": 2.9, "centre_eV": -3.3, "lower_mark_eV": -8.4, "upper_mark_eV": -0.8}, "Cr 3d": {"electrons_per_atom": 5.0, "centre_eV": -2.53, "lower_mark_eV": -5.8, "upper_mark_eV": -0.4}, "B 2p": {"electrons_per_atom": 2.6, "centre_eV": -5.06, "lower_mark_eV": -9.7, "upper_mark_eV": -2.4}}, "states_at_the_fermi_level_per_eV_per_atom": 0.46, "mean_states_per_eV_per_atom_in_ranges_from_the_fermi_level": {"−1.5 to 0 eV": 0.32, "−0.3 to 0 eV": 0.38, "0 to 0.3 eV": 0.42, "0 to 1.5 eV": 0.43}, "shares_at_the_fermi_level_percent": {"Cr 3d": 62, "Ti 3d": 24, "B 2p": 12, "the rest": 2}, "states_at_the_fermi_level_per_eV_per_atom_of_its_element": {"Ti 3d": 0.54, "Cr 3d": 1.43, "B 2p": 0.088}}, "structure": {"cell": {"a": 3.141, "b": 18.205, "c": 2.987}, "sites": [["Ti", "4c", 0, 0.0724, 0.25], ["Cr", "4c", 0, 0.7946, 0.25], ["B", "4c", 0, 0.3791, 0.25], ["B", "4c", 0, 0.4758, 0.25], ["B", "4c", 0, 0.6723, 0.25]], "relaxed_in": "r²SCAN", "starting_structure": "a calculated one from the Alexandria database"}, "ground_state": {"method": "r²SCAN", "program": "our DFT code", "energy_above_hull_meV_per_atom": 48, "magnetic_order": "antiferromagnetic"}, "notes_on_the_results": {"notes": ["Within 1.5 eV of the Fermi level the density of states, per eV and atom and averaged over about 0.1 eV, is highest (0.69) at +1.45 eV. Within 1.5 eV of the Fermi level it is lowest (0.21) at −0.70 eV.", "The remaining notes are on the crystal's structure and ground state.", "In its magnetic order, a distortion strains the crystal by up to 0.3%, which is averaged out in the structure that is given."]}, "run_times": {"this_property": ["Our DFT code, r²SCAN single point with density of states (20 atoms, 256 k-points, 1,800-point k-mesh for the density of states, spin-polarised): 3.9 min on 16 vCPUs (AMD EPYC)."]}}